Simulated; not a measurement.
{"series": "B on W's site in different crystals", "what_changes": "the host, in order of its band gap", "about": "These values are gathered from the members' own records, and the series may have further members that aren't given here. A pair of members is compared in the methods that have both. The methods disagree on it if two put it in opposite orders, each by more than any stated margin, and it's otherwise too close to tell if one is within that margin. Signs are counted likewise. A percentage is null where the mean size is within the margin. Agreement between methods doesn't show that they're right.", "quantities": [{"quantity": "the acceptor level, at which it turns negative, in eV above the valence-band top", "methods_and_checks": ["Each member is one guest atom in a supercell at one k-point, corrected for the cell's size, and usually by a larger cell in r²SCAN, which in narrow gaps has four. With VASP its structures were searched for in PBEsol and relaxed in r²SCAN, with rVV10 where that is named. The hybrids HSE06 and DD-RSH-CAM, in our DFT code, start mainly from those and from each other's, and r²SCAN's levels are set against HSE06's band edges, so the three aren't independent. Spin–orbit coupling is left out. Where an element has several sites, members may be on different ones. A value that isn't settled is left out, and the members' own records have further doubts. On 104 measured levels r²SCAN was 14% of the gap off on average, which passed our mark. It missed on 3d metals on a site and in Ge. On 105 measured levels HSE06 was 13% of the gap off on average, which passed our mark. It missed on 3d metals on a site, on interstitials and in Ge. On 98 measured levels DD-RSH-CAM was 16% of the gap off on average, which passed our mark. It missed on 3d metals on a site, on interstitials, in Ge, on single acceptors, on interstitial hydrogen and on 3d metals. The tests of the method as it's run here weren't blind: the calculation, and our rules for which values count, were refined after results on those cases had been seen, though nothing was fitted to them. In earlier blind tests against measurement, all three passed our mark on hydrogen and missed it on single donors, and r²SCAN passed it on 3d metals and missed it on single acceptors. A level in the gap is never negative, so the tally of signs says nothing here."], "members": [{"member": "WSe2 (P6_3/mmc)", "r²SCAN+rVV10": 0.58, "HSE06": 0.49, "DD-RSH-CAM": 0.53}, {"member": "WS2 (P6_3/mmc)", "r²SCAN+rVV10": 0.4, "HSE06": 0.25, "DD-RSH-CAM": 0.32}, {"member": "WO3 (P2_1/c)", "note": "It is (0/−3) in HSE06 and DD-RSH-CAM. It isn't settled in r²SCAN.", "HSE06": 1.89, "DD-RSH-CAM": 2.55}], "agreement": {"margin": 0.05, "all methods": {"on_each_member's_sign": {"agree": 3, "disagree": 0}, "on_each_pair's_order": {"agree": 3, "disagree": 0}}, "DD-RSH-CAM against HSE06": {"on_each_member's_sign": {"agree": 3, "disagree": 0}, "on_each_pair's_order": {"agree": 3, "disagree": 0}, "mean_difference": 0.257, "mean_absolute_difference_as_percent_of_the_mean_size": 29.3, "mean_absolute_difference_in_changes_between_members_as_percent_of_their_mean_size": 37.8}, "r²SCAN+rVV10 against HSE06": {"on_each_member's_sign": {"agree": 2, "disagree": 0}, "on_each_pair's_order": {"agree": 1, "disagree": 0}, "mean_difference": 0.12, "mean_absolute_difference_as_percent_of_the_mean_size": 32.4, "mean_absolute_difference_in_changes_between_members_as_percent_of_their_mean_size": 25.0}}}, {"quantity": "formation energy from the elements at 0 K, with the Fermi level in mid-gap, in eV", "methods_and_checks": ["The guest comes from its element at 0 K, and any atom that it replaces returns to its own, so no compound limits their chemical potentials. The Fermi level is in the middle of HSE06's gap, and each method has its own lowest charge there. The elements have r²SCAN's structures and magnetic orders in each method, but for weak moments and moves worth under 0.05 eV, and any change that r²SCAN found in a larger supercell is added in each. Unless it's noted otherwise, the r²SCAN and rev-vdW-DF2 values are VASP's, shifted by our DFT code's difference from it on single points in r²SCAN. The HSE06 value comes from the same code and supercells as its levels, with no dispersion forces. The rev-vdW-DF2 value comes from single points in VASP on r²SCAN's structures and spins, at each charge within 0.5 eV of the lowest in r²SCAN. HSE06's and rev-vdW-DF2's formation energies haven't been checked against measurements."], "members": [{"member": "WSe2 (P6_3/mmc)", "note": "HSE06's value rests on elemental W, and a hybrid is poorly suited to a metal with partly filled d bands.", "r²SCAN+rVV10": 4.7, "HSE06": 4.83, "rev-vdW-DF2": 4.61}, {"member": "WS2 (P6_3/mmc)", "note": "HSE06's value rests on elemental W, and a hybrid is poorly suited to a metal with partly filled d bands.", "r²SCAN+rVV10": 5.01, "HSE06": 5.11, "rev-vdW-DF2": 4.8}], "agreement": {"margin": 0.1, "all methods": {"on_each_member's_sign": {"agree": 2, "disagree": 0}, "on_each_pair's_order": {"agree": 1, "disagree": 0}}, "HSE06 against r²SCAN+rVV10": {"on_each_member's_sign": {"agree": 2, "disagree": 0}, "on_each_pair's_order": {"agree": 1, "disagree": 0}, "mean_difference": 0.115, "mean_absolute_difference_as_percent_of_the_mean_size": 2.4, "mean_absolute_difference_in_changes_between_members_as_percent_of_their_mean_size": 9.7}, "rev-vdW-DF2 against r²SCAN+rVV10": {"on_each_member's_sign": {"agree": 2, "disagree": 0}, "on_each_pair's_order": {"agree": 1, "disagree": 0}, "mean_difference": -0.15, "mean_absolute_difference_as_percent_of_the_mean_size": 3.1, "mean_absolute_difference_in_changes_between_members_as_percent_of_their_mean_size": 38.7}}}]}